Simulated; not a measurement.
{"formula": "BaAg2SiSe2S2", "space_group": "C2", "property": "Seebeck coefficient against doping and temperature", "of": {"carriers": "holes"}, "method": {"name": "Boltzmann equation at a constant relaxation time, on r²SCAN's bands with spin–orbit coupling and without rVV10", "program": "The DFT code and BoltzTraP2 26.3.1", "known_error": "In our only tests with gaps over 1 eV in r²SCAN, on three oxides and TiCoSb, whose gaps reach 2.2 eV, it fell short of all 14 measured coefficients, typically by a third."}, "notes": ["BoltzTraP2 interpolated the bands from 220 k-points that symmetry leaves distinct, and misses further points near the edges by about 1 meV.", "Each mass is that of one parabolic band with as many holes and the same conductivity or Seebeck coefficient.", "The values without an axis are for grains of all orientations side by side. In so low a symmetry the axes are the conductivity's principal ones, which are found anew at each doping and temperature.", "While one sign of carrier conducts, the coefficient depends on how the relaxation time changes with energy, and not on its length. The second set of values has scattering in proportion to the density of states, which in doped crystals missed measurements by more, nearly always falling short, and sometimes had the wrong sign.", "The highest power factor is sought among the dopings of 10¹⁷ to 10²¹ per cm³ that give the coefficient the carriers' own sign, and leave the Fermi level within 0.5 eV of the gap.", "Doping only moves the Fermi level in the static crystal's bands, which is crude at 10²¹ per cm³. Phonon drag and polarons are left out, and whether the crystal can be so doped or so heated isn't calculated.", "The remaining notes are on the crystal's structure and ground state.", "r²SCAN+rVV10 puts Cu's and Ag's filled d levels too high, so such a compound's gap is typically 0.6 to 1.1 eV too narrow, and can close."], "caution": "Some of these results are doubtful; see the notes after them.", "values": {"net_doping_per_cm3": [1e+18, 1e+19, 1e+20, 1e+21], "seebeck_coefficient_microvolt_per_K": {"300 K": [386, 198, 62, null], "600 K": [478, 284, 115, null], "900 K": [532, 338, 158, null]}, "seebeck_coefficient_with_scattering_by_density_of_states_microvolt_per_K": {"300 K": [335, 153, 35, null], "600 K": [425, 232, 72, null], "900 K": [472, 280, 104, null]}, "seebeck_coefficient_by_axis_microvolt_per_K": {"best conducting": {"300 K": [387, 198, 62, null], "600 K": [479, 284, 116, null], "900 K": [533, 339, 160, null]}, "second": {"300 K": [387, 198, 62, null], "600 K": [478, 283, 114, null], "900 K": [530, 336, 155, null]}, "third": {"300 K": [386, 197, 61, null], "600 K": [477, 282, 114, null], "900 K": [531, 337, 158, null]}}, "conductivity_over_relaxation_time_1e18_per_ohm_m_s": {"300 K": [0.065, 0.64, 5.8, null], "600 K": [0.061, 0.61, 5.6, null], "900 K": [0.058, 0.57, 5.4, null]}, "conductivity_over_relaxation_time_by_axis_1e18_per_ohm_m_s": {"best conducting": {"300 K": [0.084, 0.83, 7.6, null], "600 K": [0.079, 0.79, 7.4, null], "900 K": [0.075, 0.75, 7.1, null]}, "second": {"300 K": [0.066, 0.65, 5.9, null], "600 K": [0.062, 0.62, 5.7, null], "900 K": [0.058, 0.58, 5.4, null]}, "third": {"300 K": [0.045, 0.44, 4.0, null], "600 K": [0.042, 0.41, 3.8, null], "900 K": [0.039, 0.39, 3.6, null]}}, "undoped_seebeck_coefficient_microvolt_per_K": {"600 K": -229, "900 K": -143}, "undoped_seebeck_coefficient_with_scattering_by_density_of_states_microvolt_per_K": {"600 K": -516, "900 K": -315}, "undoped_seebeck_coefficient_by_axis_microvolt_per_K": {"best conducting": {"600 K": -272, "900 K": -167}, "second": {"600 K": -201, "900 K": -124}, "third": {"600 K": -182, "900 K": -123}}, "undoped_conductivity_over_relaxation_time_1e18_per_ohm_m_s": {"600 K": 7.9e-05, "900 K": 0.0046}, "undoped_conductivity_over_relaxation_time_by_axis_1e18_per_ohm_m_s": {"best conducting": {"600 K": 0.00011, "900 K": 0.0061}, "second": {"600 K": 8e-05, "900 K": 0.0046}, "third": {"600 K": 5.1e-05, "900 K": 0.003}}, "undoped_carriers_of_each_sign_per_cm3": {"600 K": 500000000000000.0, "900 K": 3.2e+16}, "fermi_level_below_the_valence_band_top_eV": {"300 K": [-0.05, 0.02, 0.17, null], "600 K": [-0.16, -0.03, 0.15, null], "900 K": [-0.29, -0.1, 0.12, null]}, "conductivity_mass_in_electron_masses": {"300 K": [0.44, 0.44, 0.48, null], "600 K": [0.46, 0.47, 0.5, null], "900 K": [0.49, 0.49, 0.53, null]}, "seebeck_mass_in_electron_masses": {"300 K": [0.43, 0.44, 0.45, null], "600 K": [0.44, 0.45, 0.46, null], "900 K": [0.46, 0.46, 0.47, null]}, "highest_power_factor_over_relaxation_time_1e10_W_per_m_K2_s": {"300 K": 2.8, "600 K": 7.5, "900 K": 14}, "doping_at_that_power_factor_per_cm3": {"300 K": 3e+19, "600 K": 7e+19, "900 K": 1e+20}, "seebeck_coefficient_at_that_power_factor_microvolt_per_K": {"300 K": 130, "600 K": 136, "900 K": 135}, "gap_of_these_bands_eV": 1.07}, "structure": {"cell": {"a": 9.661, "b": 8.041, "c": 6.851, "beta": 133.25}, "sites": [["Ag", "2a", 0, 0, 0], ["Ag", "2a", 0, 0.3857, 0], ["Ba", "2b", 0, 0.6792, 0.5], ["Si", "2b", 0, 0.1685, 0.5], ["Se", "4c", 0.1927, 0.3303, 0.8757], ["S", "4c", 0.18, 0.0226, 0.4933]], "relaxed_in": "r²SCAN+rVV10", "starting_structure": "a calculated one from the Open Quantum Materials Database"}, "ground_state": {"method": "r²SCAN+rVV10", "program": "dft", "energy_above_hull_meV_per_atom": 12, "magnetic_order": "none"}, "notes_on_the_results": {"notes": ["The bands have a gap of 1.07 eV, against a gap of 1.07 eV without spin–orbit coupling.", "Within 0.3 eV of their top, the valence bands have maxima at the zone-boundary point k = (0, 1, 0) (one valley). Here k is in the reciprocal axes of the conventional cell. Valleys with a barrier of under 15 meV between them count as one.", "The undoped values hang on the gap, and the coefficient above all on the assumption that electrons and holes have the same relaxation time. At 600 and 900 K they hold only for a perfect crystal, since a real one's defects can outnumber so few carriers. At 600 K the coefficient can be tens of μV/K off, since the sums count no state over 18 kT from the Fermi level. At 300 K the gap is too wide for the sums to give them.", "A null Seebeck coefficient at one doping is where the Fermi level would lie over 0.5 eV beyond the gap, which wasn't calculated."]}, "run_times": {"this_property": ["r²SCAN single point, 2 runs (8 atoms): 12 s (60 k-points) and 20 s (192 k-points) on 4 vCPUs (AMD EPYC).", "r²SCAN single point with band energies, 2 runs (8 atoms, 60 k-points): 31 s (bands at 116 k-points) and 43 s (bands at 20 k-points) on 4 vCPUs.", "r²SCAN+SOC single point with band energies, 4 runs (8 atoms, 60 k-points): from 11 s (bands at 60 k-points) to 42 s (bands at 105 k-points) on 16 vCPUs, summing to 96 s.", "BoltzTraP2, band interpolation and Boltzmann transport (8 atoms, 6 bands, 220 irreducible k-points): 13 s on 4 vCPUs (AMD EPYC).", "BoltzTraP2, band interpolation and search for valleys (8 atoms, 6 bands, 220 irreducible k-points): 12 s on 4 vCPUs (AMD EPYC).", "Together these used 34 vCPU-minutes."]}}